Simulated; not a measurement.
{"formula": "Ba2BiAlTe5", "space_group": "Cmc2_1", "property": "piezoelectric response", "method": {"name": "r²SCAN+rVV10, from the Berry phases and stresses of strained cells, the Born charges and the vibrations at Γ, at 0 K, with the response to a field in r²SCAN", "program": "dft", "known_error": "In our tests of r²SCAN on three crystals like wurtzite, d₃₃ was 2 to 20% from the measured one, and a soft crystal's coefficients, or those whose electrons' and atoms' parts largely cancel, can be much further off."}, "notes": ["The coefficients are the independent ones of one domain, in Voigt's notation, with x along a and y in the plane of a and b. e is for a held strain, and d for a free crystal.", "The values leave out spin–orbit coupling.", "The remaining notes are on the crystal's structure and ground state.", "Without spin–orbit coupling, the gap in r²SCAN+rVV10 of a compound of Pb, Bi or Po can be far wider than the real one, as it is in PbTe and Bi₂Te₃.", "With spin–orbit coupling a gap in r²SCAN+rVV10 is usually too narrow, so it needn't be nearer the real one than the gap without."], "caution": "Some of these results are doubtful; see the notes after them.", "values": {"largest_longitudinal_e_C_per_m2": 0.25, "largest_longitudinal_d_pC_per_N": null, "largest_shear_d_pC_per_N": null, "size_of_hydrostatic_d_pC_per_N": null, "largest_longitudinal_g_mV_m_per_N": null, "largest_thickness_coupling_k2_percent": null, "largest_shear_thickness_coupling_k2_percent": null, "largest_clamped_film_e31f_C_per_m2": null, "largest_harvesting_figure_GPa": null, "e_C_per_m2": {"e15": 0.19, "e24": 0.07, "e31": 0.07, "e32": 0.61, "e33": -0.23}, "d_pC_per_N": null, "elastic_constants_GPa": {"C11": 68.1, "C12": 20.4, "C13": 28.2, "C22": 41.1, "C23": 27.0, "C33": 41.9, "C44": 11.2, "C55": 31.8, "C66": 19.5}}, "structure": {"cell": {"a": 4.511, "b": 20.167, "c": 14.237}, "sites": [["Ba", "4a", 0, 0.116, 0], ["Ba", "4a", 0, 0.126, 0.3605], ["Bi", "4a", 0, 0.2055, 0.6579], ["Al", "4a", 0, 0.4414, 0.264], ["Te", "4a", 0, 0.0365, 0.6617], ["Te", "4a", 0, 0.2898, 0.0111], ["Te", "4a", 0, 0.3149, 0.3172], ["Te", "4a", 0, 0.3519, 0.679], ["Te", "4a", 0, 0.5042, 0.422]], "relaxed_in": "r²SCAN+rVV10", "starting_structure": "a calculated one from the Alexandria database"}, "ground_state": {"method": "r²SCAN+rVV10", "program": "dft", "energy_above_hull_meV_per_atom": 0, "magnetic_order": "none"}, "notes_on_the_results": {"notes": ["Strain coefficients, for a free crystal, as calculated but too unsure to count: d₁₅ = 5.9, d₂₄ = 5.9, d₃₁ = 3.3, d₃₂ = 31.7 and d₃₃ = −28.3 pC/N.", "The longitudinal e is largest in size along (x, y, z) = (0.00, 0.86, 0.50), at +0.25 C/m². Of that, −0.13 comes from the electrons with the atoms held, and +0.38 from the atoms' shifts.", "The coupling k² of a plate's longitudinal thickness vibration is too unsure to count as a result, since a strain or a vibration is so soft that a small error in its stiffness would change it by more than a quarter. A shear thickness vibration's k² is too unsure to count as a result, since a small error in the forces would change it by more than a quarter.", "A clamped film's transverse coefficient e₃₁,f is too unsure to count as a result, since a small error in the forces would change it by more than a quarter.", "The strain coefficients d are too unsure to count one by one, since together they would change by more than a quarter with C₁₁, C₂₂, … C₆₆ each 1 GPa stiffer and the vibrations stiffer by their likely error. Most of that change comes from the vibrations, the lowest of which is at 16 cm⁻¹. So stiffened, the largest longitudinal d would be 15.5 pC/N, a plate's largest voltage coefficient g would be 95.7 mV m/N and the largest shear coefficient would be 26.8 pC/N. The hydrostatic coefficient is too unsure to count as a result, since a small error in the forces would change it by more than a quarter. The least principal strain coefficient for a field along the polar axis is too unsure to count as a result, since a small error in the forces would change it by more than a quarter.", "Those oversensitive figures came out as follows: the longitudinal k² 0.8%, the shear k² 8.2%, e₃₁,f 0.76 C/m², e₃₁,f²/ε 3.5 GPa, the largest longitudinal d 28.3 pC/N, a plate's largest g 150.9 mV m/N, the largest shear coefficient 47.4 pC/N, the hydrostatic coefficient 6.8 pC/N and the least principal strain coefficient −28.3 pC/N.", "The lowest vibration at Γ, at 16 cm⁻¹, is too near zero to tell whether the crystal would distort."]}, "run_times": {"this_property": ["r²SCAN+rVV10 finite-difference Γ-point phonons with their ground state (18 atoms, 24 k-points): 35 min on 16 vCPUs (AMD EPYC).", "r²SCAN DFPT permittivity and Born charges with their ground state (18 atoms, 24 k-points, 320-point k-mesh for the field's response in a reduced basis): 10 min on 16 vCPUs (AMD EPYC).", "r²SCAN+rVV10 single point with Berry-phase polarisation, 7 runs (18 atoms, 192 k-points): 2.5 to 10 min each on 16 vCPUs, summing to 45 min.", "Together these used 24 vCPU-hours."]}}